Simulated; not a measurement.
{"formula": "LaSc5Sb6", "space_group": "C2/m", "property": "Mössbauer parameters", "of": {"nucleus": "121Sb"}, "method": {"name": "r²SCAN+rVV10", "program": "dft", "known_error": "In our tests its isomer shifts missed 16 measured ones by 0.5 mm/s on average, and its quadrupole couplings missed 83 measured ones of various elements, three of them Sb's, by 10% in the median."}, "notes": ["The parameters are for atoms at rest. Velocities are for the γ ray of 37.13 keV. The coupling is eQVzz, for the ground level's tabulated quadrupole moment Q of −543 mb (Stone, IAEA, INDC(NDS)-0833, 2021). A site's number counts its element's sites in the structure's order.", "The isomer shift is against InSb, from the density at the nucleus by a straight line that is fitted to the measured shifts of 16 sites. In our tests that line put InSb itself at +0.47 mm/s, and not at zero. How well it ranks similar crystals hasn't been tested.", "Spin–orbit coupling is left out, which can move the gradients at and beside Sb. In our tests it moved some heavy elements' by next to nothing, and Bi's in Bi₂Se₃ by over half."], "values": {"sites": {"Sb1": {"isomer_shift_mm_per_s": 1.22, "quadrupole_coupling_mm_per_s": 2.41, "Vzz_1e21_V_per_m2": -5.5, "asymmetry": 0.02, "Vzz_axis": "along its bonds to La and Sc"}, "Sb2": {"isomer_shift_mm_per_s": 1.18, "quadrupole_coupling_mm_per_s": 2.41, "Vzz_1e21_V_per_m2": -5.5, "asymmetry": 0.21, "Vzz_axis": "along its bonds to La and Sc"}}, "mean_isomer_shift_mm_per_s": 1.19}, "structure": {"cell": {"a": 7.322, "b": 12.689, "c": 7.338, "beta": 109.66}, "sites": [["La", "2a", 0, 0, 0], ["Sc", "2d", 0, 0.5, 0.5], ["Sc", "4g", 0, 0.3314, 0], ["Sc", "4h", 0, 0.1597, 0.5], ["Sb", "4i", 0.2654, 0, 0.7443], ["Sb", "8j", 0.2374, 0.3249, 0.7381]], "relaxed_in": "r²SCAN+rVV10", "starting_structure": "a calculated one from the Alexandria database"}, "ground_state": {"method": "r²SCAN+rVV10", "program": "dft", "energy_above_hull_meV_per_atom": 34, "magnetic_order": "none"}, "notes_on_the_results": {"notes": ["By Löwdin's projections, Sb1's valence shell holds 1.59 s and 4.05 p electrons, of which the p orbital along the axis of Vzz holds 1.34 electrons, and the two across it 1.35 each on average; Sb2's valence shell holds 1.60 s and 4.03 p electrons, of which the p orbital along the axis of Vzz holds 1.34 electrons, and the two across it 1.35 each on average. These counts move charge from anions to cations, so they compare only between sites with like neighbours, and to about 0.03 electron. In our tests an imbalance of under 0.2 electron followed the gradient poorly. In a few test crystals an s electron was worth about −19 mm/s of shift, and a p electron +1."]}, "run_times": {"this_property": ["r²SCAN+rVV10 single point with electric field gradients, 2 runs (12 atoms): 28 s (288 k-points) and 34 s (576 k-points) on 16 vCPUs (Intel Xeon).", "r²SCAN+rVV10 single point (12 atoms, 288 k-points): 22 s on 16 vCPUs (Intel Xeon).", "Together these used 22 vCPU-minutes."]}}